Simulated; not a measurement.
{"formula": "CaAgAlF6", "space_group": "P-31c", "property": "spin–orbit splittings at the band edges", "method": {"name": "r²SCAN with spin–orbit coupling", "program": "dft", "known_error": "In our tests on 11 semiconductors with no atom heavier than tellurium, r²SCAN's split-off energies were typically 5% under the measured ones (in Carrier and Wei, arXiv:cond-mat/0403409), while its gaps are usually too narrow, and its spin splittings have had only one test against measurement (Sakano et al., arXiv:1205.3005)."}, "notes": ["The bands, and so the gap, were made self-consistent with spin–orbit coupling, with no atom moved.", "The crystal has an inversion, which with time reversal keeps every level twofold, so no band's spins are split.", "The remaining notes are on the crystal's structure and ground state.", "r²SCAN puts Cu's and Ag's filled d levels too high, so such a compound's gap is typically 1 to 2 eV too narrow, and can close."], "values": {"r²SCAN_gap_without_the_coupling_eV": 3.63, "r²SCAN_gap_with_the_coupling_eV": 3.54, "valence_top_at": "Γ", "conduction_bottom_at": "Γ", "valence_spin_splitting_meV": 0, "valence_spin_splitting_coefficient_α_eV_Å": 0, "conduction_spin_splitting_meV": 0, "conduction_spin_splitting_coefficient_α_eV_Å": 0}, "structure": {"cell": {"a": 5.544, "c": 9.011}, "sites": [["Ag", "2c", "1/3", "2/3", 0.25], ["Ca", "2b", 0, 0, 0], ["Al", "2d", "2/3", "1/3", 0.25], ["F", "12i", 0.0812, 0.3861, 0.6327]], "relaxed_in": "r²SCAN", "starting_structure": "a calculated one from the Open Quantum Materials Database"}, "ground_state": {"method": "r²SCAN", "program": "dft", "energy_above_hull_meV_per_atom": 48, "magnetic_order": "none"}, "notes_on_the_results": {"notes": ["Without the coupling, neither edge is a threefold level that lies clear of the other bands, so no split-off energy is given."]}, "run_times": {"this_property": ["r²SCAN+SOC single point with band energies (18 atoms, 48 k-points, with a search for the band edges over many further k-points): 11 s on 16 vCPUs (AMD EPYC)."]}}